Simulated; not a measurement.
{"formula": "SrGeSeO6", "space_group": "P312", "property": "orbital make-up of the electronic states", "method": {"name": "r²SCAN, with Löwdin's projections of the states", "program": "our DFT code", "known_error": "In our tests on 61 crystals, our DFT code and VASP agreed within 0.05 eV on a centre and 1 point on a share nine times in ten, but another choice of orbitals often changes a share by 10 to 60% of itself, and typically moves a centre by 0.1 eV, or by 0.3 for an early metal's d and 0.7 for a metal's p."}, "notes": ["Our DFT code projects the states on free atoms' orbitals, made orthogonal by Löwdin's method, and our own script averages over energy, so counts and shares are approximate.", "A shell's centre is the mean energy of the middle 80% of its filled states, over all its element's atoms, and its marks are the means around their 10% and 90% points. Its count includes its share of the bonds, so a formally empty shell has one too.", "What a shell has below the lowest energy that is counted, as in the 2s bands of N, O and F, is left out, so its count can be short.", "Energies are from the valence-band top, and states are counted down to −12 eV, or −17 for Ge 4s. A shell may have gaps between its marks, so its centre is a mean and needn't be a level. Weight in a distant band can pull a mark far out, and the centre too.", "The shares of the highest filled and the lowest empty state are means over any states that are degenerate with them. Those within 0.3 eV can differ, since a flatter band nearby can outweigh that state.", "The empty d shell of Sr is projected on for the shares, and not for the counts.", "The d shell of Sr is wide enough to take in part of the neighbours' states, so its weight in the filled states can be too high.", "These states are calculated without spin–orbit coupling, which would split Se 4p.", "The remaining notes are on the crystal's structure and ground state.", "The gap in r²SCAN is typically 20 to 30% too narrow, by our tests."], "caution": "Some of these results are doubtful; see the notes after them.", "structure": {"cell": {"a": 4.903, "c": 5.443}, "sites": [["Sr", "1a", 0, 0, 0], ["Ge", "1d", "1/3", "2/3", 0.5], ["Se", "1f", "2/3", "1/3", 0.5], ["O", "6l", 0.3882, 0.013, 0.6908]], "relaxed_in": "r²SCAN", "starting_structure": "a calculated one from the Open Quantum Materials Database"}, "values": {"filled_shells": {"Ge 4s": {"electrons_per_atom": 0.6, "centre_eV": -7.33, "lower_mark_eV": -11.3, "upper_mark_eV": -5.6}, "Ge 4p": {"electrons_per_atom": 1.0, "centre_eV": -4.25, "lower_mark_eV": -7.2, "upper_mark_eV": -2.1}, "Se 4p": {"electrons_per_atom": 1.4, "centre_eV": -5.82, "lower_mark_eV": -6.7, "upper_mark_eV": -4.4}, "O 2p": {"electrons_per_atom": 5.0, "centre_eV": -2.11, "lower_mark_eV": -6.0, "upper_mark_eV": -0.2}}, "shares_within_0.3_eV_of_the_valence_band_top_percent": {"O 2p": 97, "Sr 4d": 1, "the rest": 2}, "shares_within_0.3_eV_of_the_conduction_band_bottom_percent": {"O 2p": 45, "Ge 4s": 3, "Sr 4d": 1, "the rest": 51}, "shares_of_the_highest_filled_state_percent": {"O 2p": 98, "the rest": 1}, "shares_of_the_lowest_empty_state_percent": {"O 2p": 41, "Ge 4s": 3, "Sr 4d": 1, "the rest": 56}}, "ground_state": {"method": "r²SCAN", "program": "our DFT code", "energy_above_hull_meV_per_atom": 112, "magnetic_order": "none"}, "notes_on_the_results": {"notes": ["The rest of the states lies in shells that aren't named, such as most elements' outer s, or in no orbital, as between the atoms. At the conduction-band bottom it is so large that the named shells are a poor description. Most metals' empty p shells aren't projected on, so their neighbours' counts and shares take in part of that weight."]}, "run_times": {"this_property": ["Our DFT code, r²SCAN single point with density of states, 2 runs (9 atoms, 180 k-points, 1,690-point k-mesh for the density of states): 10 to 14 s each on 16 vCPUs (AMD EPYC).", "Of these, the runs added for the analysis of the shells (methods run: r²SCAN) used 2.7 vCPU-minutes.", "Of these, the runs added for the analysis of the band edges (methods run: r²SCAN) used 3.7 vCPU-minutes.", "A calculation may also rest on runs that weren't added for it."]}}